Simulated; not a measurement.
{"formula": "K3InSb2", "space_group": "Ibam", "property": "Mössbauer parameters", "of": {"nucleus": "121Sb"}, "method": {"name": "r²SCAN+rVV10", "program": "dft", "known_error": "In our tests its isomer shifts missed 16 measured ones by 0.5 mm/s on average, and its quadrupole couplings missed 83 measured ones of various elements, three of them Sb's, by 10% in the median."}, "notes": ["The parameters are for atoms at rest. Velocities are for the γ ray of 37.13 keV. The coupling is eQVzz, for the ground level's tabulated quadrupole moment Q of −543 mb (Stone, IAEA, INDC(NDS)-0833, 2021).", "The isomer shift is against InSb, from the density at the nucleus by a straight line that is fitted to the measured shifts of 16 sites. In our tests that line put InSb itself at +0.47 mm/s, and not at zero. How well it ranks similar crystals hasn't been tested.", "Spin–orbit coupling is left out, which can move the gradients at and beside In and Sb. In our tests it moved some heavy elements' by next to nothing, and Bi's in Bi₂Se₃ by over half.", "The remaining notes are on the crystal's structure and ground state.", "Without spin–orbit coupling, a narrow gap in r²SCAN+rVV10 of a compound of Sb, Te, Hg or Tl can be too wide as well as too narrow.", "With spin–orbit coupling a gap in r²SCAN+rVV10 is usually too narrow, so it needn't be nearer the real one than the gap without."], "values": {"sites": {"Sb": {"isomer_shift_mm_per_s": 0.46, "quadrupole_coupling_mm_per_s": 11.12, "Vzz_1e21_V_per_m2": -25.4, "asymmetry": 0.14, "Vzz_axis": "at 88° to its shortest bond (to In)"}}}, "structure": {"cell": {"a": 8.242, "b": 15.346, "c": 7.378}, "sites": [["K", "4a", 0, 0, 0.25], ["K", "8j", 0.2035, 0.3248, 0], ["In", "4b", 0.5, 0, 0.25], ["Sb", "8j", 0.1975, 0.6017, 0]], "relaxed_in": "r²SCAN+rVV10", "starting_structure": "a calculated one, made by putting other elements into a structure from the Materials Project or the Crystallography Open Database and relaxing it with the learned potential PET-OMat"}, "ground_state": {"method": "r²SCAN+rVV10", "program": "dft", "energy_above_hull_meV_per_atom": 0, "magnetic_order": "none"}, "notes_on_the_results": {"notes": ["By Löwdin's projections, Sb's valence shell holds 1.65 s and 4.23 p electrons, of which the p orbital along the axis of Vzz holds 1.67 electrons, and the two across it 1.28 each on average. These counts move charge from anions to cations, so they compare only between sites with like neighbours, and to about 0.03 electron. In our tests such counts followed large changes of a gradient, but not always those of about 10%. In a few test crystals an s electron was worth about −19 mm/s of shift, and a p electron +1."]}, "run_times": {"this_property": ["r²SCAN+rVV10 single point with electric field gradients (12 atoms, 96 k-points): 29 s on 4 vCPUs (AMD EPYC).", "r²SCAN+rVV10 single point (12 atoms, 96 k-points): 51 s on 4 vCPUs (Intel Xeon).", "Together these used 5.3 vCPU-minutes."]}}